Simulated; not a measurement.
{"formula": "Zr2TaRu5Si2", "space_group": "P4/mbm", "property": "dilute substitutional solute", "of": {"solute": "Co"}, "method": {"name": "r²SCAN supercell, relaxed in a fixed cell and corrected for its strain", "program": "dft", "known_error": "In pure non-magnetic metals, plain r²SCAN missed 22 measured heats of solution by 0.13 eV on average and up to 0.5, 32 changes of volume by 0.6 Å³ and up to 3.8, with transition metals' the worst, and 18 bindings with a vacancy by 0.07 eV and up to 0.2, and all three heats at saturation were 0.3 to 0.7 eV too high; no compound was checked."}, "notes": ["One atom of Co took the place of one of Ru or Si or Ta or Zr in a supercell of 60 atoms that repeats every 9.7 Å, and the atoms were relaxed in the fixed cell. Each of five unlike sites was calculated.", "An element's sites are numbered in the order in which the structure lists them.", "The values leave out spin–orbit coupling."], "structure": {"cell": {"a": 9.71, "c": 3.272}, "sites": [["Zr", "4g", 0.1734, 0.6734, 0], ["Ta", "2a", 0, 0, 0], ["Ru", "2c", 0, 0.5, 0.5], ["Ru", "8j", 0.0701, 0.2088, 0.5], ["Si", "4g", 0.3757, 0.8757, 0]], "relaxed_in": "r²SCAN", "starting_structure": "a calculated one from the Alexandria database"}, "values": {"replaces": "Ru", "site": ["Ru", "2c", 0, 0.5, 0.5], "heat_of_solution_from_its_element_eV": -0.07, "chemical_potential_of_the_replaced_atom_for_that_heat_from_its_element_eV": -0.37, "heat_of_solution_at_saturation_eV": -0.05, "change_of_volume_Å3_per_solute_atom": -4.1, "solute_moment_μB": 0.8}, "ground_state": {"method": "r²SCAN", "program": "dft", "energy_above_hull_meV_per_atom": 0, "magnetic_order": "none"}, "notes_on_the_results": {"notes": ["Its heat of solution on Ru1 is −0.07 eV, counted from ferromagnetic fcc Co (space group Fm-3m, lower in r²SCAN than its usual form), so dissolving it gives off heat. That is for the growth of the host that favours the solute most, with a chemical potential, counted from the element at 0 K, of −0.37 eV for Ru, in equilibrium with solid Ta₃Ru₅ (structure by analogy) and solid ZrRuSi (structure by analogy). The heat would be 0.31 eV on Ru2, 0.62 eV on Si, 0.75 eV on Ta and 1.41 eV on Zr, in the growth that favours each. So those differences needn't be site preferences. The Co prefers the site of Ru1 to that of Si by 0.87 eV where the host is grown poorest in Ru, the site of Ru1 to that of Si by 0.43 eV where it is poorest in Si, the site of Ru1 to that of Ta by 0.52 eV where it is poorest in Ta, and the site of Ru1 to that of Ta by 0.93 eV where it is poorest in Zr. At saturation the heat on Ru1 is −0.05 eV, with chemical potentials, counted from the elements at 0 K, of 0.00 eV for Co and −0.35 eV for Ru, in equilibrium with elemental Co, solid ZrRuSi (structure by analogy), solid Ta₆Co₁₆Si₇ from the Materials Project and solid ZrRu from the Materials Project. That heat depends on how stable solid ZrRuSi really is, for which only a predicted structure was used. With little or no cost even then, it may dissolve far beyond the dilute limit, or form a compound that isn't listed. r²SCAN puts the magnetic metal Co too low in energy beside many of its compounds, so a heat that is counted from it may be some tenths of an eV too high, above all where the solute loses its moment.", "With the Co on Ru1, relaxing moves the nearest atoms: 4 Si by 0.02 to 0.19 Å inwards. The Co ends 0.19 Å off the site, and as nearest neighbours has 4 Si at 2.22 to 2.32 Å. By the cell's stress and the host's bulk modulus, each atom of Co would shrink the crystal by 4.1 Å³, or 26% of a mean atom's volume. The Co has a moment of 0.80 μB. A real solute's may fluctuate or be screened, which this calculation can't show, and its size and heat depend on it. The cell has a net moment of 2.23 μB, along the solute's. The host's largest moments, up to 0.11 μB, are on 4 Ru at 2.9 Å and 1 Ru at 3.3 Å from the solute's site.", "On Ru2 the Co would change the volume by −2.0 Å³, has a moment of 1.56 μB, and has 2 Si at 2.31 Å and 2 Ta at 2.64 Å. On Si it would change the volume by +0.4 Å³, has a moment of 1.72 μB, and has 6 Ru at 2.36 to 2.51 Å and 3 Zr at 2.71 to 2.90 Å. On Ta it would change the volume by −3.7 Å³, has a moment of 2.33 μB, and has 8 Ru at 2.72 Å and 2 Ta at 3.24 Å. On Zr it would change the volume by −5.4 Å³, has a moment of 2.33 μB, and has 3 Si at 2.56 to 2.93 Å, 10 Ru at 2.93 to 3.15 Å and 2 Zr at 3.17 Å.", "No site between the atoms was calculated. Each cell was relaxed again after the Co had been pushed 0.3 Å off its place, so that no symmetry could hold it. That lowered the cell's energy by 0.04 eV for the lone Co on Ru1, and the results above are for that form. A lower form may still have been missed. Zero-point motion and the entropy of vibrations are left out."]}, "run_times": {"this_property": ["Choice of a supercell: 4 s on 16 vCPUs (AMD EPYC).", "r²SCAN single point, 15 runs: from 8 s (20 atoms, 450 k-points) to 21 min (60 atoms, 150 k-points, spin-polarised) on 16 vCPUs, summing to 80 min.", "r²SCAN relaxation in a fixed cell, 22 runs (60 atoms, 3×3×3 k-mesh): from 11 s (4 steps) to 14 min (spin-polarised, 10 steps) on 16 vCPUs, summing to 84 min.", "Together these used 44 vCPU-hours.", "Its runs, timed or not, include those on the perfect crystal, but not any shared ones behind its elements' energies and its competing phases."]}}